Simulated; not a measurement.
{"series": "The ions of ZrCl₄₋ₙ(NHMe)ₙ, in the gas", "what_changes": "the number of Cl ligands that NHMe replaces, n", "about": "These values are gathered from the members' own records, and the series may have further members that aren't given here. A pair of members is compared in the methods that have both. The methods disagree on it if two put it in opposite orders, each by more than any stated margin, and it's otherwise too close to tell if one is within that margin. Signs are counted likewise. A percentage is null where the mean size is within the margin. Agreement between methods doesn't show that they're right.", "quantities": [{"quantity": "the vertical ionisation energy, in eV", "methods_and_checks": ["Single points in PySCF, in a triple-zeta basis with diffuse functions (quadruple zeta for CCSD(T)), on ωB97X-D3(BJ) structures, with a shared spin–orbit shift and, unless the value is vertical, zero-point energy. A member may never have been made. The check that follows covers only the members that are marked as within it. On 24 measured vertical ionisation energies of transition metals' compounds (d⁰ and d¹⁰ halides and oxides, metallocenes and two carbonyls), ωB97M-V is off by a mean of 0.22 eV (2.3%), which passes the limit of 5% that was set beforehand, as do its trends."], "members": [{"member": "ZrCl4", "note": "It's within the check.", "ωB97M-V": 11.99, "PBE0-D3(BJ)": 11.48, "r²SCAN-D4": 11.17, "B2GP-PLYP-D3(BJ)": 11.8, "CCSD(T)": 12.01}, {"member": "ZrCl3(NHMe)", "ωB97M-V": 9.75, "PBE0-D3(BJ)": 9.55, "r²SCAN-D4": 9.39, "B2GP-PLYP-D3(BJ)": 9.75, "CCSD(T)": 9.84}, {"member": "Zr(NHMe)4", "ωB97M-V": 8.04, "PBE0-D3(BJ)": 7.56, "r²SCAN-D4": 7.21, "B2GP-PLYP-D3(BJ)": 8.0}], "agreement": {"margin": 0.05, "all methods": {"on_each_member's_sign": {"agree": 3, "disagree": 0}, "on_each_pair's_order": {"agree": 3, "disagree": 0}}, "PBE0-D3(BJ) against ωB97M-V": {"on_each_member's_sign": {"agree": 3, "disagree": 0}, "on_each_pair's_order": {"agree": 3, "disagree": 0}, "mean_difference": -0.397, "mean_absolute_difference_as_percent_of_the_mean_size": 4.0, "mean_absolute_difference_in_changes_between_members_as_percent_of_their_mean_size": 7.8}, "r²SCAN-D4 against ωB97M-V": {"on_each_member's_sign": {"agree": 3, "disagree": 0}, "on_each_pair's_order": {"agree": 3, "disagree": 0}, "mean_difference": -0.67, "mean_absolute_difference_as_percent_of_the_mean_size": 6.7, "mean_absolute_difference_in_changes_between_members_as_percent_of_their_mean_size": 11.9}, "B2GP-PLYP-D3(BJ) against ωB97M-V": {"on_each_member's_sign": {"agree": 3, "disagree": 0}, "on_each_pair's_order": {"agree": 3, "disagree": 0}, "mean_difference": -0.0767, "mean_absolute_difference_as_percent_of_the_mean_size": 0.8, "mean_absolute_difference_in_changes_between_members_as_percent_of_their_mean_size": 4.8}, "CCSD(T) against ωB97M-V": {"on_each_member's_sign": {"agree": 2, "disagree": 0}, "on_each_pair's_order": {"agree": 1, "disagree": 0}, "mean_difference": 0.055, "mean_absolute_difference_as_percent_of_the_mean_size": 0.5, "mean_absolute_difference_in_changes_between_members_as_percent_of_their_mean_size": 3.1}}}, {"quantity": "the adiabatic ionisation energy, in eV", "methods_and_checks": ["Single points in PySCF, in a triple-zeta basis with diffuse functions (quadruple zeta for CCSD(T)), on ωB97X-D3(BJ) structures, with a shared spin–orbit shift and, unless the value is vertical, zero-point energy. A member may never have been made. Each ion has the lowest form that any start reached. Other isomers weren't searched for, and may lie lower. The check that follows covers only the members that are marked as within it. On 23 measured adiabatic ionisation energies of transition metals' compounds (small oxides, carbonyls, Cp compounds and three monofluorides), ωB97M-V is off by a mean of 0.22 eV (2.9%), which passes the limit of 5% that was set beforehand, as do its trends."], "members": [{"member": "ZrCl4", "ωB97M-V": 11.3, "PBE0-D3(BJ)": 11.11, "r²SCAN-D4": 11.08, "B2GP-PLYP-D3(BJ)": 11.29, "CCSD(T)": 11.4}, {"member": "ZrCl3(NHMe)", "ωB97M-V": 9.02, "PBE0-D3(BJ)": 8.88, "r²SCAN-D4": 8.79, "B2GP-PLYP-D3(BJ)": 9.03, "CCSD(T)": 9.11}, {"member": "Zr(NHMe)4", "ωB97M-V": 7.24, "PBE0-D3(BJ)": 7.02, "r²SCAN-D4": 6.87, "B2GP-PLYP-D3(BJ)": 7.18}], "agreement": {"margin": 0.05, "all methods": {"on_each_member's_sign": {"agree": 3, "disagree": 0}, "on_each_pair's_order": {"agree": 3, "disagree": 0}}, "PBE0-D3(BJ) against ωB97M-V": {"on_each_member's_sign": {"agree": 3, "disagree": 0}, "on_each_pair's_order": {"agree": 3, "disagree": 0}, "mean_difference": -0.183, "mean_absolute_difference_as_percent_of_the_mean_size": 2.0, "mean_absolute_difference_in_changes_between_members_as_percent_of_their_mean_size": 2.0}, "r²SCAN-D4 against ωB97M-V": {"on_each_member's_sign": {"agree": 3, "disagree": 0}, "on_each_pair's_order": {"agree": 3, "disagree": 0}, "mean_difference": -0.273, "mean_absolute_difference_as_percent_of_the_mean_size": 3.0, "mean_absolute_difference_in_changes_between_members_as_percent_of_their_mean_size": 3.7}, "B2GP-PLYP-D3(BJ) against ωB97M-V": {"on_each_member's_sign": {"agree": 3, "disagree": 0}, "on_each_pair's_order": {"agree": 3, "disagree": 0}, "mean_difference": -0.02, "mean_absolute_difference_as_percent_of_the_mean_size": 0.3, "mean_absolute_difference_in_changes_between_members_as_percent_of_their_mean_size": 1.7}, "CCSD(T) against ωB97M-V": {"on_each_member's_sign": {"agree": 2, "disagree": 0}, "on_each_pair's_order": {"agree": 1, "disagree": 0}, "mean_difference": 0.095, "mean_absolute_difference_as_percent_of_the_mean_size": 0.9, "mean_absolute_difference_in_changes_between_members_as_percent_of_their_mean_size": 0.4}}}, {"quantity": "the adiabatic electron affinity, in eV", "methods_and_checks": ["Single points in PySCF, in a triple-zeta basis with diffuse functions (quadruple zeta for CCSD(T)), on ωB97X-D3(BJ) structures, with a shared spin–orbit shift and, unless the value is vertical, zero-point energy. A member may never have been made. Each ion has the lowest form that any start reached. Other isomers weren't searched for, and may lie lower. The check that follows covers only the members that are marked as within it. On 36 measured adiabatic electron affinities of transition metals' compounds (mostly oxides and carbonyls, with only two halides), ωB97M-V is off by a mean of 0.20 eV (9.8%), which passes the limit of 12% that was set beforehand, as do its trends."], "members": [{"member": "ZrCl4", "ωB97M-V": 1.69, "PBE0-D3(BJ)": 1.58, "r²SCAN-D4": 1.51, "B2GP-PLYP-D3(BJ)": 1.53, "CCSD(T)": 1.57}, {"member": "ZrCl3(NHMe)", "ωB97M-V": 1.06, "PBE0-D3(BJ)": 0.99, "r²SCAN-D4": 0.94, "B2GP-PLYP-D3(BJ)": 0.91, "CCSD(T)": 0.96}, {"member": "Zr(NHMe)4", "note": "In ωB97M-V the anion lies above the neutral and a free electron, so it's at best metastable. Zr(NHMe)4⁻ holds its electron so weakly that more diffuse functions might bind it markedly more.", "ωB97M-V": -0.56, "PBE0-D3(BJ)": -0.48, "r²SCAN-D4": -0.39, "B2GP-PLYP-D3(BJ)": -0.55}], "agreement": {"margin": 0.05, "all methods": {"on_each_member's_sign": {"agree": 3, "disagree": 0}, "on_each_pair's_order": {"agree": 3, "disagree": 0}}, "PBE0-D3(BJ) against ωB97M-V": {"on_each_member's_sign": {"agree": 3, "disagree": 0}, "on_each_pair's_order": {"agree": 3, "disagree": 0}, "mean_difference": -0.0333, "mean_absolute_difference_as_percent_of_the_mean_size": 7.9, "mean_absolute_difference_in_changes_between_members_as_percent_of_their_mean_size": 8.4}, "r²SCAN-D4 against ωB97M-V": {"on_each_member's_sign": {"agree": 3, "disagree": 0}, "on_each_pair's_order": {"agree": 3, "disagree": 0}, "mean_difference": -0.0433, "mean_absolute_difference_as_percent_of_the_mean_size": 14.2, "mean_absolute_difference_in_changes_between_members_as_percent_of_their_mean_size": 15.6}, "B2GP-PLYP-D3(BJ) against ωB97M-V": {"on_each_member's_sign": {"agree": 3, "disagree": 0}, "on_each_pair's_order": {"agree": 3, "disagree": 0}, "mean_difference": -0.1, "mean_absolute_difference_as_percent_of_the_mean_size": 9.7, "mean_absolute_difference_in_changes_between_members_as_percent_of_their_mean_size": 7.6}, "CCSD(T) against ωB97M-V": {"on_each_member's_sign": {"agree": 2, "disagree": 0}, "on_each_pair's_order": {"agree": 1, "disagree": 0}, "mean_difference": -0.11, "mean_absolute_difference_as_percent_of_the_mean_size": 8.0, "mean_absolute_difference_in_changes_between_members_as_percent_of_their_mean_size": 3.2}}}, {"quantity": "the peak of the total cross section for ionisation by electrons, in Å²", "methods_and_checks": ["The binary-encounter-Bethe (BEB) model, on PySCF's Hartree–Fock orbitals with its threshold moved to DFT's ionisation energy, or on G₀W₀'s levels from ωB97X-D3(BJ). Both have core potentials beyond Ne. On 1 measured peak cross section of a transition metal's compound, BEB on Hartree–Fock's levels is off by 0.30 Å² (2.0%), but that is too few to judge."], "members": [{"member": "ZrCl4", "BEB on Hartree–Fock's levels": 15.4, "BEB on G₀W₀'s levels": 17.3}, {"member": "ZrCl3(NHMe)", "BEB on Hartree–Fock's levels": 17.5, "BEB on G₀W₀'s levels": 20.0}, {"member": "Zr(NHMe)4", "BEB on Hartree–Fock's levels": 25.8, "BEB on G₀W₀'s levels": 29.4}], "agreement": {"BEB on G₀W₀'s levels against BEB on Hartree–Fock's levels": {"on_each_member's_sign": {"agree": 3, "disagree": 0}, "on_each_pair's_order": {"agree": 3, "disagree": 0}, "mean_difference": 2.67, "mean_absolute_difference_as_percent_of_the_mean_size": 13.6, "mean_absolute_difference_in_changes_between_members_as_percent_of_their_mean_size": 16.3}}}, {"quantity": "the mean static electronic polarisability, in Å³", "methods_and_checks": ["ωB97M-V without its VV10 term, in PySCF, with all electrons in x2c-TZVPPall and diffuse functions. The polarisability is the electronic part alone, from the dipole in small static fields. The check that follows covers only the members that are marked as within it. On 16 measured polarisabilities (of hydrides, halides, three metallocenes and OsO4), ωB97M-V is off by a mean of 0.31 Å³ (3.6%), which passes the limit of 6% that was set beforehand, as do its trends."], "members": [{"member": "ZrCl4", "ωB97M-V": 14.3}, {"member": "ZrCl3(NHMe)", "ωB97M-V": 15.5}, {"member": "Zr(NHMe)4", "ωB97M-V": 19.7}]}]}